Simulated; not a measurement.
{"material": "amorphous SiO₂/largely crystalline HfO₂ with an oxide layer of 75% Rb and 25% Ga", "family": "dipole layers between amorphous silica and largely crystalline hafnia", "design": {"dopant": "Ga", "codopant": "Rb", "share": 75}, "added_cations_1e14_per_cm2": {"Ga": 1.81, "Rb": 5.44}, "method": "Learned potentials made this structure. NEP89 quenched the two films, and PET-MAD relaxed them, and then, with every mass set to 25 u, melted the middle of the stack at 5000 K, held it at 3200 K for 4.5 ps, cooled it to 1400 K in 9 ps and then to 100 K, and relaxed it. r²SCAN at 500 eV (PAW, Γ point, dipole correction) then relaxed it for up to 12 steps, towards 0.12 eV/Å. Atoms tagged 0 stayed where the potentials put them, and those tagged 2 moved as one body. The undoped stacks' and crystalline oxides' values were calculated beforehand in the DFT code, with the same PAW files. A threshold shift is the vacuum step of a blank, which is the same stack with a layer of HfO₂, less this stack's.", "check_against_measurements": "This method missed its check: for six elements, differences between mean shifts were 0.32 V off, where 0.25 was allowed and predicting no change gives 0.44. That supports a large change's direction, and not its size. The other quantities are unchecked. No measured shift was compared for Ga. No measured shift was compared for Rb.", "limits": "There is no silicon channel, gate metal or fixed charge, and the layer was put at the interface by hand. The potentials have no explicit long-range electrostatics. PET-MAD's energies favour large dipoles more than r²SCAN's do, so it probably exaggerates differences between layers. The slab's free faces can set its gap. The melt's height is fixed by an assumed volume for each oxide, which the added thickness mostly repeats.", "note": "This is one small glass. Its step scatters from glass to glass by 0.6 to 1.2 V, depending on the layer, so only the mean of many is a prediction. A state's shares are as the DFT code divides it among the atoms, and another division would give other shares.", "zero_of_the_shifts": "The blank only adds HfO₂ to HfO₂, which should shift nothing, yet its vacuum step lies 0.26 ± 0.05 V from that of the stack with no layer, for an unknown cause. So the zero of these shifts is unsure by about that much, and those from the blank were mostly more negative than the measured ones.", "threshold_shift_of_all_cells_V": {"mean": -1.394, "standard_error": 0.114, "cells": 125, "mean_from_the_stack_with_no_layer": -1.127}, "r2SCAN": {"vacuum_step_hafnia_less_silica_eV": -1.345, "slab_gap_eV": 3.622, "highest_filled_state_shares": {"O": 0.93, "Si": 0.05, "Hf": 0.0, "Rb": 0.01, "Ga": 0.0}, "lowest_empty_state_shares": {"O": 0.42, "Si": 0.0, "Hf": 0.5, "Rb": 0.08, "Ga": 0.0}, "threshold_shift_V": 0.597, "largest_force_left_eV_per_angstrom": 0.11, "dopants": {"Ga": {"effective_coordination_number": 3.97, "oxygen_bond_angstrom": 1.855, "share_of_its_oxygens_on_Si": 0.12, "share_of_its_oxygens_on_Hf": 0.88}, "Rb": {"effective_coordination_number": 5.0, "oxygen_bond_angstrom": 2.938, "share_of_its_oxygens_on_Si": 0.5, "share_of_its_oxygens_on_Hf": 0.54}}, "Si_O_Si_bridges": 46, "oxygens_on_one_Si": 4, "O_O_bonds": 0}, "structure_from_the_learned_potentials": {"cell_angstrom": [10.5, 10.5, 29.0], "elements": "O Si Si O Si Si O O O O O O O O Si Si O Si O O Si O Si O O O O O O O O O Si Si Si Si O Si O O O O O O O O O Si Si Si O O Si O Si Si Si O O Si O Si O O O O O O O O Si O O O O Hf O Hf Hf O O Hf O O Hf O O O O O O O O O Hf O O O O Hf Hf O Hf Hf Hf O O Hf O Hf O O Hf Hf Hf O Hf O Hf Hf O Hf O O O O O O O O O O O O Hf O O Hf O O Hf Hf O O Rb Rb O Rb O Rb Ga O O Rb Rb O Ga O", "tags": "00111101010010011110101010000111100000111001111110000100010111100000100121211221211121122222111212121221122221222221121211111112212111122221121211111111111111", "positions_angstrom": [[3.792, 8.636, 7.591], [7.759, 6.128, 5.858], [9.899, 1.181, 9.397], [5.564, 9.497, 12.214], [0.152, 8.687, 8.93], [1.498, 8.782, 11.767], [2.529, 9.743, 5.662], [4.04, 5.468, 9.819], [0.84, 8.974, 7.466], [9.701, 7.339, 8.939], [9.82, 1.981, 7.994], [0.315, 0.647, 5.974], [1.164, 8.456, 10.174], [5.934, 2.507, 5.568], [5.158, 8.145, 8.333], [5.878, 0.57, 11.8], [7.855, 3.49, 11.786], [3.123, 1.661, 8.834], [4.802, 1.563, 12.484], [5.305, 6.587, 7.95], [1.824, 1.19, 11.231], [7.894, 6.068, 7.469], [4.891, 5.43, 11.18], [7.062, 10.428, 5.522], [6.516, 3.12, 9.524], [6.581, 5.103, 5.41], [7.075, 1.338, 7.72], [5.059, 8.904, 5.285], [7.426, 7.683, 5.449], [5.068, 8.386, 9.914], [3.128, 8.684, 11.83], [6.091, 0.66, 10.224], [7.419, 4.153, 10.364], [0.003, 4.905, 5.997], [1.467, 10.311, 6.747], [2.9, 5.617, 5.791], [6.392, 8.9, 7.59], [5.436, 4.038, 5.876], [4.383, 4.192, 12.086], [4.841, 6.831, 12.029], [8.662, 1.545, 10.375], [0.161, 3.307, 5.844], [8.515, 2.015, 5.671], [6.466, 5.369, 10.83], [1.252, 10.404, 12.043], [0.647, 1.752, 10.259], [2.897, 3.182, 9.053], [8.457, 1.972, 11.933], [6.063, 1.654, 8.93], [7.073, 1.446, 6.102], [10.377, 5.223, 7.596], [4.625, 1.343, 8.3], [3.629, 8.592, 5.956], [8.716, 4.854, 9.645], [6.535, 8.962, 5.951], [9.963, 1.967, 6.374], [4.356, 5.309, 8.215], [2.341, 2.404, 12.191], [9.2, 5.596, 5.276], [3.785, 2.825, 12.816], [3.031, 0.756, 10.251], [4.629, 8.36, 11.46], [9.831, 10.064, 9.24], [1.372, 5.433, 5.323], [4.016, 4.548, 5.204], [2.956, 5.472, 7.417], [5.168, 4.098, 7.491], [2.117, 0.875, 7.821], [9.714, 1.95, 12.87], [3.246, 7.139, 5.384], [9.157, 5.873, 8.449], [7.297, 0.946, 12.519], [4.378, 7.448, 23.796], [0.788, 3.771, 20.11], [0.881, 10.262, 23.751], [5.5, 1.898, 17.983], [1.135, 1.684, 16.94], [0.88, 3.642, 22.261], [4.381, 8.894, 22.274], [8.712, 3.676, 15.247], [6.132, 5.057, 21.779], [2.564, 7.723, 19.548], [7.836, 4.627, 19.922], [7.486, 5.759, 16.57], [4.38, 3.642, 22.263], [3.77, 3.12, 14.373], [1.023, 3.196, 14.814], [6.132, 10.307, 21.789], [0.879, 5.008, 23.736], [7.878, 10.262, 23.75], [7.882, 5.009, 23.736], [2.63, 5.056, 21.78], [9.75, 3.996, 18.03], [0.882, 8.693, 20.239], [2.859, 0.398, 19.684], [7.878, 2.204, 23.792], [1.298, 6.137, 19.327], [7.878, 7.449, 23.794], [4.136, 1.654, 16.662], [6.129, 6.304, 23.366], [6.063, 9.407, 19.534], [4.378, 2.202, 23.794], [0.88, 8.896, 22.276], [2.526, 2.871, 16.081], [7.974, 3.908, 17.063], [2.631, 2.527, 21.979], [9.63, 7.781, 21.984], [7.88, 8.895, 22.275], [9.629, 10.308, 21.794], [9.775, 5.37, 19.594], [6.129, 7.781, 21.983], [2.629, 10.308, 21.792], [9.629, 6.303, 23.366], [9.628, 1.06, 23.375], [2.63, 6.304, 23.366], [2.636, 9.363, 18.364], [2.674, 4.471, 19.345], [0.88, 2.204, 23.79], [0.403, 2.271, 18.643], [6.129, 1.057, 23.373], [6.323, 7.41, 18.813], [9.835, 9.895, 19.597], [2.493, 4.376, 17.336], [9.133, 1.187, 18.659], [4.857, 0.798, 19.582], [9.128, 6.864, 18.584], [7.949, 9.242, 20.158], [9.629, 2.529, 21.98], [4.384, 10.26, 23.748], [6.422, 10.406, 17.874], [4.381, 5.008, 23.736], [4.222, 8.842, 20.242], [7.737, 8.756, 16.251], [3.924, 6.189, 19.276], [8.385, 0.104, 16.937], [9.631, 5.056, 21.778], [6.128, 2.528, 21.98], [7.878, 3.643, 22.261], [2.63, 7.782, 21.984], [0.832, 0.763, 19.909], [5.892, 5.302, 19.574], [2.63, 1.059, 23.374], [2.625, 2.302, 19.023], [0.88, 7.448, 23.795], [6.411, 4.893, 14.122], [0.193, 5.795, 15.278], [4.496, 3.887, 20.169], [1.319, 9.703, 15.886], [0.739, 7.925, 12.841], [8.928, 9.253, 13.413], [9.902, 2.372, 14.683], [6.001, 3.934, 18.057], [9.847, 9.436, 17.713], [5.35, 10.174, 15.148], [1.261, 4.717, 10.307], [7.193, 2.002, 16.828], [7.723, 7.354, 17.474], [9.36, 0.728, 15.359]]}, "structure_after_r2SCAN": {"cell_angstrom": [10.5, 10.5, 29.0], "elements": "O Si Si O Si Si O O O O O O O O Si Si O Si O O Si O Si O O O O O O O O O Si Si Si Si O Si O O O O O O O O O Si Si Si O O Si O Si Si Si O O Si O Si O O O O O O O O Si O O O O Hf O Hf Hf O O Hf O O Hf O O O O O O O O O Hf O O O O Hf Hf O Hf Hf Hf O O Hf O Hf O O Hf Hf Hf O Hf O Hf Hf O Hf O O O O O O O O O O O O Hf O O Hf O O Hf Hf O O Rb Rb O Rb O Rb Ga O O Rb Rb O Ga O", "tags": "00111101010010011110101010000111100000111001111110000100010111100000100121211221211121122222111212121221122221222221121211111112212111122221121211111111111111", "positions_angstrom": [[3.792, 8.636, 7.591], [7.759, 6.128, 5.858], [9.913, 1.177, 9.39], [5.61, 9.476, 12.222], [0.158, 8.684, 8.928], [1.534, 8.788, 11.734], [2.529, 9.743, 5.662], [4.068, 5.462, 9.824], [0.84, 8.974, 7.466], [9.701, 7.338, 8.951], [9.82, 1.981, 7.994], [0.315, 0.647, 5.974], [1.201, 8.464, 10.144], [5.934, 2.507, 5.568], [5.158, 8.145, 8.333], [5.946, 0.537, 11.79], [7.896, 3.467, 11.788], [3.125, 1.659, 8.83], [4.87, 1.584, 12.35], [5.305, 6.587, 7.95], [1.841, 1.19, 11.218], [7.894, 6.068, 7.469], [4.927, 5.438, 11.185], [7.062, 10.428, 5.522], [6.504, 3.098, 9.552], [6.581, 5.103, 5.41], [7.075, 1.338, 7.72], [5.059, 8.904, 5.285], [7.426, 7.683, 5.449], [5.089, 8.379, 9.913], [3.162, 8.695, 11.822], [6.144, 0.594, 10.199], [7.435, 4.128, 10.372], [0.003, 4.905, 5.997], [1.467, 10.311, 6.747], [2.9, 5.617, 5.791], [6.392, 8.9, 7.59], [5.436, 4.038, 5.876], [4.411, 4.212, 12.093], [4.872, 6.838, 12.036], [8.67, 1.561, 10.339], [0.161, 3.307, 5.844], [8.515, 2.015, 5.671], [6.501, 5.362, 10.832], [1.287, 10.401, 12.034], [0.665, 1.743, 10.242], [2.888, 3.181, 9.044], [8.51, 1.944, 11.91], [6.069, 1.628, 8.942], [7.073, 1.446, 6.102], [10.377, 5.223, 7.596], [4.625, 1.343, 8.3], [3.629, 8.592, 5.956], [8.722, 4.837, 9.634], [6.535, 8.962, 5.951], [9.963, 1.967, 6.374], [4.356, 5.309, 8.215], [2.395, 2.412, 12.147], [9.2, 5.596, 5.276], [3.856, 2.799, 12.752], [3.034, 0.743, 10.228], [4.661, 8.363, 11.462], [9.838, 10.059, 9.242], [1.372, 5.433, 5.323], [4.016, 4.548, 5.204], [2.956, 5.472, 7.417], [5.168, 4.098, 7.491], [2.117, 0.875, 7.821], [9.808, 1.91, 12.782], [3.246, 7.139, 5.384], [9.157, 5.873, 8.449], [7.367, 0.912, 12.497], [4.735, 7.014, 23.609], [1.156, 3.328, 19.942], [1.238, 9.828, 23.564], [5.723, 1.424, 17.759], [1.435, 1.145, 16.806], [1.237, 3.208, 22.074], [4.738, 8.46, 22.087], [8.933, 3.337, 15.277], [6.49, 4.623, 21.592], [2.923, 7.282, 19.331], [8.16, 4.19, 19.576], [7.628, 5.324, 16.657], [4.737, 3.207, 22.076], [3.906, 3.027, 14.32], [1.232, 2.758, 14.791], [6.489, 9.873, 21.602], [1.236, 4.573, 23.549], [8.235, 9.827, 23.563], [8.239, 4.574, 23.549], [2.988, 4.622, 21.593], [10.126, 3.587, 17.877], [1.288, 8.33, 20.032], [3.166, -0.08, 19.47], [8.235, 1.77, 23.605], [1.635, 5.709, 19.179], [8.235, 7.014, 23.608], [4.433, 1.139, 16.366], [6.486, 5.87, 23.179], [6.402, 9.015, 19.416], [4.735, 1.768, 23.607], [1.237, 8.461, 22.089], [2.792, 2.41, 15.969], [8.227, 3.487, 17.108], [2.988, 2.093, 21.792], [9.987, 7.347, 21.797], [8.237, 8.461, 22.088], [9.986, 9.873, 21.607], [10.155, 4.951, 19.414], [6.486, 7.346, 21.796], [2.986, 9.874, 21.605], [9.986, 5.868, 23.179], [9.985, 0.626, 23.188], [2.987, 5.869, 23.179], [3.029, 8.88, 18.092], [3.015, 4.019, 19.178], [1.237, 1.77, 23.604], [0.73, 1.839, 18.461], [6.486, 0.622, 23.186], [6.644, 7.043, 18.7], [10.179, 9.488, 19.405], [2.704, 3.942, 17.19], [9.466, 0.766, 18.516], [5.151, 0.362, 19.412], [9.524, 6.451, 18.396], [8.312, 8.82, 19.982], [9.986, 2.094, 21.794], [4.741, 9.826, 23.561], [6.691, 9.943, 17.712], [4.738, 4.573, 23.549], [4.548, 8.413, 20.056], [8.006, 8.31, 16.111], [4.258, 5.753, 19.002], [8.641, -0.312, 16.771], [9.988, 4.622, 21.592], [6.485, 2.094, 21.793], [8.236, 3.209, 22.075], [2.988, 7.348, 21.797], [1.184, 0.367, 19.741], [6.196, 4.88, 19.343], [2.987, 0.624, 23.187], [3.019, 1.856, 18.779], [1.237, 7.014, 23.608], [6.537, 4.413, 14.237], [0.507, 5.354, 15.606], [4.823, 3.494, 20.021], [1.434, 9.294, 15.454], [0.786, 7.906, 12.792], [8.793, 8.939, 13.215], [10.073, 2.044, 14.614], [6.167, 3.456, 17.883], [10.139, 9.04, 17.517], [5.157, 8.805, 15.69], [1.274, 4.709, 10.354], [7.52, 1.577, 16.813], [8.056, 6.958, 17.383], [9.538, 0.349, 15.168]]}, "run_times": ["melt and quench of 2 cells with the learned potential PET-MAD, 64 runs (158 atoms): 2,617 to 5,335 s each on 4 vCPUs (AMD EPYC, Intel Xeon).", "r²SCAN relaxation, 125 runs (158 atoms): 124 to 1,173 s each on 16 vCPUs (AMD EPYC, Intel Xeon).", "HSE06 single point, 4 runs (158 atoms): 615 to 832 s each on 16 vCPUs (Intel Xeon)."]}